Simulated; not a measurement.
{"material": "A free film of wurtzite (P6₃mc) GaN with (10-10) faces, 6 layers of cations thick, in a 2×1 cell, at its crystal's own lattice, with 2 × (NH3 taken up) on each face of the cell", "series": ["A free film of wurtzite (P6₃mc) GaN with (10-10) faces, 6 layers of cations thick, in a 2×1 cell, at its crystal's own lattice, with both faces ended alike. What changes is the ending.", "A free film of wurtzite (P6₃mc) GaN with (10-10) faces, 6 layers of cations thick, in a 2×1 cell, at its crystal's own lattice, with n × (NH3 taken up) on each face of the cell. What changes is the number n.", "A free film of a compound in the phase wurtzite (P6₃mc) with (10-10) faces, 6 layers of cations thick, in a 2×1 cell, at its crystal's own lattice, with 2 × (NH3 taken up) on each face of the cell. What changes is the compound."], "method": "Plane-wave PAW DFT in VASP 6.6.1, with static nuclei and a 600 eV cutoff, on a neutral periodic film of Ga24N28H12 with 14 Å of vacuum and a dipole correction. It was cut from the crystal's r²SCAN+rVV10 structure (indexed on a cell of 3.185, 3.185 and 5.188 Å at 90.0°, 90.0° and 120.0°), with a face of 6.369 × 5.188 Å at 90.0°. Energies are on a 3×2 k-mesh that is shifted off Γ. Levels are on a 3×4 one with Γ, which can miss a band's edge, and so are HSE06's energies, as differences from r²SCAN+rVV10's. One-shot HSE06 is HSE06's energy and levels on r²SCAN+rVV10's orbitals, without self-consistency. There is no vibrational energy, substrate or electrode. The learned potential PET-MAD, with an electrostatic term of ours, relaxed 820 arrangements of a face on 2 cuts of the crystal, with the inside held, and then 51 whole films. With its steps, r²SCAN+rVV10 relaxed 2 structures, and this is the lowest that keeps the phase. The others ended +0.18 eV from it. No larger cell was searched, and no other phase unless the film fell into it. Its cations were cut only as they can be in the face's smallest cell. Every atom was free, with no symmetry. The other functionals' values are single points on that structure and on its crystal's. By our own marks, a film keeps its phase if at most a twentieth of its middle layers' bonds break, as few are new, and as vectors they lie within 0.28 Å of the crystal's on average. A bond that moves by over 1.2 Å counts as broken.", "known_errors": ["r²SCAN+rVV10's adsorption energies of water, with no vibrations, against 10 heats measured on oxides' powders: 39% off on average (our mark is 25%), and 10 are too large in size; the changes between them are 59% off (mark 50%), and 26 of 33 go the right way. This missed our marks.", "r²SCAN+rVV10's adsorption energies of water and ammonia, with no vibrations, against 6 from thermal desorption off single faces of TiO2 and MgO: 24% off on average (our mark is 25%), and 5 are too large in size; the changes between them are 40% off (mark 50%), and 6 of 6 go the right way. This met our marks.", "r²SCAN+rVV10's surface energies with water, against 7 measured on powders: 62% off on average (our mark is 25%), and 0 are too large in size; the changes between them are 92% off (mark 50%), and 13 of 17 go the right way. This missed our marks.", "The crystals' ionisation energies in HSE06, one-shot or self-consistent, against 9 from photoemission on oxides and GaN: 7% off on average (our mark is 10%), and 3 are too large in size; the changes between them are 71% off (mark 50%), and 24 of 27 go the right way. This missed our marks.", "A search with twice the effort, from another seed, found a lower form, by over 0.02 J/m², in 3 of 34 films with an ending or moved ions that keep their phase. The largest gain was 0.09 J/m², or 8% of their mean surface energy.", "The records give the forms so found, but a film with no such start may have missed as much.", "With hydrogen on the faces, the levels depend on which of several nearly tied arrangements is lowest. In 33 of our first 94 watered films with several forms, those within 0.1 eV of each other differed by over 0.5 eV in the vacuum's step, and by up to 1.9 eV, or 30% of an ionisation energy.", "In PBEsol, Quantum ESPRESSO's energies for each area differ from VASP's by 1.1% on average, in 82 of our bare films.", "On average over the 22 of our bare GaN films that had both, one-shot HSE06 differs from self-consistent HSE06 by 0.2% in the energy for each area, +0.15 eV (+2.4%) in the ionisation energy and -0.00 eV (-0.1%) in the gap."], "thickness_at_the_crystal's_density_nm": 1.65, "r²SCAN+rVV10_phase": "Of the 48 bonds that its middle has as cut, it has broken 0, and it has made 0 new. As vectors they lie 0.00 Å from the crystal's. The coordination there is 4.0. So it keeps its phase.", "energies": {"about": "The film's energy over that of its crystal and the gases, for the area of its two faces, so it's their mean. The cell takes up 4 NH3, as free molecules at 0 K.", "surface_energy_J_per_m2": {"r²SCAN+rVV10": 0.018, "r²SCAN": -0.054, "PBEsol": -0.09, "LDA": -0.283, "one-shot HSE06": -0.027}, "the_compound's_usual_phase": "wurtzite (P6₃mc)", "the_film's_energy_over_that_phase's_crystal_and_the_gases_meV_per_cation": {"r²SCAN+rVV10": 3.1, "r²SCAN": -9.4, "PBEsol": -15.4, "LDA": -48.6, "one-shot HSE06": -4.6}, "coverage": "6.05 × (NH3 taken up) per nm²", "energy_of_the_change_from_the_bare_film_eV": {"for": "each (NH3 taken up)", "r²SCAN+rVV10": -2.142, "r²SCAN": -1.991, "PBEsol": -1.919, "LDA": -2.267, "one-shot HSE06": -1.875, "methods_agree_on_the_sign": "yes"}}, "r²SCAN+rVV10_stress": {"about": "The film's stress beyond its crystal's, as the mean of its two faces. It's positive where a face would shrink, and x is along the cell's first axis.", "surface_stress_N_per_m": {"xx": -0.27, "yy": -0.13, "xy": 0.0}}, "r²SCAN+rVV10_polarisation": {"cations'_mean_shift_against_the_anions_along_x_y_and_the_normal_A": {"in_the_crystal": [0.0, 0.64, 0.0], "in_the_film's_middle": [0.0, 0.64, 0.0]}, "about_that_shift": "The film's is the crystal's, plus the mean change in each middle cation's offset from the centre of the 5 anions that are its nearest in the unstrained crystal.", "that_shift_in_the_middle_along_the_crystal's_as_percent_of_it": 100}, "levels_eV": {"the_top's_vacuum_over_the_bottom's": {"r²SCAN+rVV10": 0.0, "r²SCAN": 0.0, "PBEsol": 0.0, "LDA": 0.0}, "about_the_edges": "Against the vacuum beside each face. The film's own edges are its last filled and first empty levels, wherever in the film they lie. The crystal's edges are those of the bulk, placed by the mean potential at the middle layers' cations, so they leave out surface states and confinement.", "the_film's_own_edges": {"r²SCAN+rVV10": {"top": {"ionisation_energy": 5.36, "electron_affinity": 2.75}, "bottom": {"ionisation_energy": 5.35, "electron_affinity": 2.75}, "gap": 2.6}, "one-shot HSE06": {"top": {"ionisation_energy": 5.97, "electron_affinity": 2.43}, "bottom": {"ionisation_energy": 5.97, "electron_affinity": 2.43}, "gap": 3.54}}, "the_crystal's_edges": {"r²SCAN+rVV10": {"top": {"ionisation_energy": 5.33, "electron_affinity": 3.05}, "bottom": {"ionisation_energy": 5.33, "electron_affinity": 3.05}, "gap": 2.28}, "one-shot HSE06": {"top": {"ionisation_energy": 5.88, "electron_affinity": 2.72}, "bottom": {"ionisation_energy": 5.88, "electron_affinity": 2.72}, "gap": 3.16}}, "change_in_the_crystal's_ionisation_energy_from_the_bare_film_as_the_faces'_mean": {"r²SCAN+rVV10": -0.72, "one-shot HSE06": -0.72, "methods_agree_on_the_sign": "yes"}}, "r²SCAN+rVV10_structure": {"about": "Coordinations are Hoppe's effective ones, with their weighted bond lengths. An anion's charge is Bader's, with its hydrogens'. A face's anions are those down to 1.2 Å under its outer layer of cations.", "space_group_within_0.05_A": "P2_1", "its_cut_leaves_two_like_faces": true, "the_crystal": {"coordination": 4.0, "bond_A": 1.949, "bader_charge_e": 1.62, "anions": ["4 N on 4 cations at 1.95 Å, -1.62 e"]}, "layers_of_cations_from_the_top": {"coordination": [4.0, 4.0, 4.0, 4.0, 4.0, 4.0], "bond_A": [1.94, 1.948, 1.948, 1.948, 1.948, 1.94], "bader_charge_e": [1.64, 1.62, 1.62, 1.62, 1.62, 1.64]}, "spacings_between_them_A": [2.77, 2.757, 2.755, 2.757, 2.77], "their_changes_from_the_crystal's_percent": [0.4, 0.0, -0.1, 0.0, 0.4], "each_face's_anions_and_any_foreign_ones_inside": {"top": ["2 N on 4 cations at 1.95 Å, -1.63 e", "2 NH on 3 cations at 1.95 Å, -1.08 e", "2 NH2 on 1 cation at 1.89 Å, -0.58 e"], "bottom": ["2 N on 4 cations at 1.95 Å, -1.63 e", "2 NH on 3 cations at 1.95 Å, -1.08 e", "2 NH2 on 1 cation at 1.89 Å, -0.58 e"]}, "cell_A": [[6.369, 0.0, 0.0], [0.0, 5.188, 0.0], [0.0, 0.0, 33.7]], "fractional_positions": {"H": "0.4581 0.4776 0.7928; 0.9582 0.4777 0.7928; 0.1586 0.3056 0.7787; 0.6586 0.3056 0.7787; 0.9962 0.9520 0.7443; 0.4962 0.9520 0.7443; 0.0034 0.4525 0.2557; 0.5034 0.4525 0.2557; 0.3407 0.8059 0.2213; 0.8407 0.8060 0.2213; 0.5411 0.9780 0.2072; 0.0412 0.9779 0.2072", "N": "0.0087 0.3550 0.7713; 0.5087 0.3550 0.7713; 0.9993 0.8729 0.7164; 0.4993 0.8729 0.7164; 0.7515 0.3791 0.6909; 0.2515 0.3791 0.6909; 0.7497 0.8788 0.6362; 0.2497 0.8788 0.6362; 0.5003 0.3792 0.6091; 0.0003 0.3792 0.6091; 0.4998 0.8792 0.5544; 0.9998 0.8792 0.5544; 0.2500 0.3794 0.5273; 0.7500 0.3794 0.5273; 0.2497 0.8795 0.4727; 0.7497 0.8795 0.4727; 0.9999 0.3795 0.4456; 0.4999 0.3795 0.4456; 0.4994 0.8796 0.3909; 0.9994 0.8796 0.3909; 0.7500 0.3793 0.3638; 0.2500 0.3793 0.3638; 0.7481 0.8796 0.3091; 0.2481 0.8796 0.3091; 0.0004 0.3734 0.2836; 0.5004 0.3734 0.2836; 0.9907 0.8554 0.2287; 0.4907 0.8554 0.2287", "Ga": "0.0021 0.4948 0.7195; 0.5021 0.4948 0.7195; 0.7497 0.0054 0.6903; 0.2497 0.0054 0.6903; 0.7503 0.5020 0.6365; 0.2503 0.5020 0.6365; 0.4998 0.0027 0.6089; 0.9998 0.0027 0.6089; 0.5000 0.5026 0.5546; 0.0000 0.5026 0.5546; 0.2499 0.0029 0.5272; 0.7499 0.0029 0.5272; 0.2499 0.5030 0.4728; 0.7499 0.5030 0.4728; 0.4997 0.0029 0.4454; 0.9997 0.0029 0.4454; 0.9999 0.5031 0.3912; 0.4999 0.5031 0.3912; 0.7494 0.0025 0.3635; 0.2494 0.0025 0.3635; 0.7499 0.5059 0.3098; 0.2499 0.5059 0.3098; 0.4976 0.9953 0.2805; 0.9976 0.9953 0.2805"}}, "run_times": ["a crystal's r²SCAN+rVV10 relaxation in VASP, with steps from PET-MAD (4 atoms): 391 s on 8 vCPUs (AMD EPYC).", "a search of the faces with the learned potential PET-MAD, 7 runs (24 to 64 atoms): 91 to 351 s each on 16 vCPUs (AMD EPYC, Intel Xeon).", "a film's r²SCAN+rVV10 relaxation in VASP, with steps from PET-MAD, 2 runs (24 atoms): 318 to 389 s each on 16 vCPUs (AMD EPYC).", "a film's r²SCAN+rVV10 relaxation in VASP, with steps from PET-MAD, 2 runs (64 atoms): 1,009 to 1,333 s each on 32 vCPUs (AMD EPYC).", "relaxations with the learned potential PET-MAD, 4 runs (24 to 64 atoms): 16 to 36 s each on 8 vCPUs (AMD EPYC, Intel Xeon).", "a film's single points in VASP, in r²SCAN+rVV10, r²SCAN, PBEsol and the LDA, with Bader's charges by critic2 (64 atoms): 1,351 s on 32 vCPUs (Intel Xeon).", "a film's one-shot HSE06 single point in VASP, after one in r²SCAN+rVV10 (64 atoms): 1,931 s on 32 vCPUs (AMD EPYC).", "a crystal's single points in VASP, in r²SCAN+rVV10, r²SCAN, PBEsol and the LDA, with Bader's charges by critic2, 3 runs (4 to 8 atoms): 149 to 286 s each on 8 vCPUs (AMD EPYC).", "a crystal's one-shot HSE06 single point in VASP, after one in r²SCAN+rVV10 (8 atoms): 245 s on 16 vCPUs (Intel Xeon).", "a crystal's one-shot HSE06 single point in VASP, after one in r²SCAN+rVV10, 2 runs (4 atoms): 320 to 373 s each on 8 vCPUs (AMD EPYC).", "a film's single points in VASP, in r²SCAN+rVV10, r²SCAN, PBEsol and the LDA, with Bader's charges by critic2 (24 atoms): 377 s on 16 vCPUs (Intel Xeon).", "a film's one-shot HSE06 single point in VASP, after one in r²SCAN+rVV10 (24 atoms): 595 s on 16 vCPUs (Intel Xeon).", "a molecule's r²SCAN+rVV10 relaxation in VASP, and its single points in the other functionals (4 atoms): 344 s on 16 vCPUs (Intel Xeon)."]}